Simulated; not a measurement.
{"formula": "Sc2CoRh", "space_group": "P4/mmm", "property": "plasma frequency and Fermi velocity", "method": {"name": "r²SCAN", "program": "The DFT code and BoltzTraP2 26.3.1", "known_error": "In our tests on 28 metals, its plasma frequencies missed the measured ones by 13% in the median and were mostly too high, most of all in the magnets Fe and FeSn, at 1.7 and 2.6 times the measured."}, "notes": ["BoltzTraP2 interpolated the bands from 1008 irreducible k-points. The sums over the Fermi surface are at 300 K, without spin–orbit coupling. The plasma frequency is Drude's, unscreened. All electrons are taken to have one mean free path λ, which isn't calculated. Correlations that make electrons heavier are left out.", "These are the figures of the magnetic order that is given, and can change much with that order.", "The remaining notes are on the crystal's structure and ground state.", "r²SCAN puts the magnetic metals Cr, Fe and Co too low in energy beside many of their compounds, so one that has been made can seem unstable, most of all where that element is among its competing phases.", "r²SCAN can give a metal moments that are too large, or that the real one lacks, and can choose the wrong order."], "structure": {"cell": {"a": 4.514, "c": 3.165}, "sites": [["Sc", "2e", 0, 0.5, 0.5], ["Co", "1a", 0, 0, 0], ["Rh", "1c", 0.5, 0.5, 0]], "relaxed_in": "r²SCAN", "starting_structure": "a calculated one from the Alexandria database"}, "values": {"plasma_frequency_eV": 3.42, "rms_fermi_velocity_1e5_m_per_s": 5.16, "resistivity_times_mean_free_path_1e-16_ohm_m2": 24.2, "lowest_plasma_frequency_eV": 3.31, "highest_plasma_frequency_eV": 3.47, "resistivity_times_mean_free_path_along_best_axis_1e-16_ohm_m2": 23.7, "resistivity_times_mean_free_path_along_worst_axis_1e-16_ohm_m2": 25.4}, "ground_state": {"method": "r²SCAN", "program": "dft", "energy_above_hull_meV_per_atom": 3, "magnetic_order": "antiferromagnetic"}, "notes_on_the_results": {"notes": ["The plasma frequency is 3.47 eV in the ab plane and 3.31 along c, with a root mean square of 3.42. On their own k-mesh, these sums have 0.27 states per eV and atom at the Fermi level.", "The resistivity times λ is 23.7 × 10⁻¹⁶ Ω m² in the ab plane and 25.4 along c, with a harmonic mean of 24.2."]}, "run_times": {"this_property": ["r²SCAN single point with band energies, 8 runs (8 atoms, 640 k-points, spin-polarised): from 8 s (bands at 168 k-points) to 38 s (bands at 504 k-points) on 16 vCPUs, summing to 2.0 min.", "BoltzTraP2, band interpolation and Boltzmann transport, 4 runs (8 atoms, 16 bands): from 12 s (392 irreducible k-points) to 16 s (1,008 irreducible k-points) on 4 vCPUs (AMD EPYC), summing to 56 s.", "Together these used 36 vCPU-minutes."]}}